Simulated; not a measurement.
{"subject": "BP with Se on 6.25% of the P sites (2.7×10²¹ cm⁻³)", "series": ["Dopants on 6.25% of the P sites of BP (2.7×10²¹ cm⁻³)", "Se on P in BP"], "host": {"name": "BP", "space_group": "F-43m", "conventional_vectors_ang": {"a": [4.536, 0.0, 0.0], "b": [0.0, 4.536, 0.0], "c": [0.0, 0.0, 4.536]}, "about": "Its lattice was relaxed beforehand in our DFT code, with r²SCAN.", "conduction_edge_at": "0.82 of the way from Γ to X", "valence_edge_at": "Γ"}, "cell": {"about": "One neutral dopant in a periodic cell with the undoped lattice, so the dopants form an ordered array, all of them substitutional, with no pairs, clusters or compensating defects. It doesn't show whether so much can be dissolved, or how much of it would be active in a real sample. In particular, one neutral dopant can't form a negative DX centre by taking another's electron.", "formula": "B16P15Se", "nearest_dopants_apart_ang": 7.9, "vectors_ang": [[-4.536, 4.536, 4.536], [4.536, -4.536, 4.536], [4.536, 4.536, -4.536]]}, "structure": {"method": "r²SCAN in VASP 6.6.1 (our patched build), on a k-mesh of 4×4×4, shifted off Γ, with our own optimiser. PBEsol first relaxed 6 starts with no symmetry in a cell of 64 atoms: the dopant on its site, with its neighbours moved out or in, with a bond broken in either of two ways, and shaken. r²SCAN then relaxed the lowest few there, each with the symmetry that it nearly had, and the best once more with no symmetry and a bond stretched. The lowest, and up to three others that might be lower at this concentration, were then relaxed in this cell. A form with less symmetry is taken only if it's lower by about 0.03 eV. In r²SCAN, a dopant whose valence differs from the replaced atom's began with a moment, and unless one is given lost it, or was lower without it. A hybrid's own relaxation, which wasn't run, might trap a carrier that this leaves free.", "site": "P site, beside 4 B", "point_group": "-43m", "keeps_the_site's_symmetry": true, "dopant's_move_ang": 0.0, "bonds_ang": ["B 2.083", "B 2.083", "B 2.083", "B 2.083"], "the_replaced_atom's_bonds_ang": ["B 1.964", "B 1.964", "B 1.964", "B 1.964"], "atoms_near_the_dopant_ang": ["Se 0.000 0.000 0.000", "B -1.202 -1.202 -1.202", "B 1.202 1.203 -1.202", "B 1.202 -1.202 1.202", "B -1.202 1.202 1.202", "P -0.005 -2.282 2.282", "P -0.005 2.282 -2.282", "P -2.282 -0.005 2.282", "P 2.282 2.282 0.005", "P 2.282 0.005 2.282", "P -2.282 2.282 -0.005", "P 0.005 2.282 2.282", "P 0.005 -2.282 -2.282", "P 2.282 -0.005 -2.282", "P 2.282 -2.282 -0.005", "P -2.282 0.005 -2.282", "P -2.282 -2.282 0.005", "B 1.128 -1.128 -3.402", "B 1.128 -3.402 -1.128", "B 1.128 3.402 1.128", "B 1.128 1.128 3.402", "B -1.128 -3.402 1.128", "B 3.402 -1.128 -1.128", "B -1.128 1.128 -3.402", "B -3.402 -1.128 1.128", "B -3.402 1.128 -1.128", "B -1.128 3.402 -1.128", "B -1.128 -1.128 3.402", "B 3.402 1.128 1.128"]}, "lattice_strain": {"method": "r²SCAN in VASP 6.6.1 (our patched build): the doped cell's stress, less the undoped cell's and corrected for the plane waves' cutoff and the forces left on its atoms, over the host's stiffness. This is the strain that would free the cell, to first order, averaged over the dopant's orientations. It includes the free carriers' own effect. The bands below are at the undoped lattice, and the gap's further change is the undoped host's under this strain, in r²SCAN.", "known_error": "Against measured lattices, for 17 dopants in Si, Ge, diamond, GaAs, GaSb and two oxides, the median error in the strain over the dopants' density was 0.25 Å³, or 9%, with every sign right, which passed our check. In those oxides, Nb's in SrTiO₃ was 1% too large, and Sn's in In₂O₃ 37% too small. It has no layered host.", "mean_linear_strain_percent": 0.379, "linear_strain_over_the_dopants'_density_ang3": 1.42, "gap's_further_change_eV": 0.016}, "bands": {"method": "Each method is a self-consistent run in VASP 6.6.1 (our patched build) on the structure above, with a Gaussian smearing of 0.08 eV and no spin–orbit coupling. Our own script unfolds its orbitals by projecting them on the host's Bloch states. A doped cell's band edge is where most of the weight of the host's edge state has gone, so the dopant's own states may lie in the gap beyond it. Where the dopant splits degenerate states, an edge or valley is the mean of those that fold onto one k-point of the cell. Changes are from the same cell with no dopant, and an edge's own shift is against the mean potential at the cores of the host's atoms beyond the dopant's neighbours. A share on an atom is that of the weight within all the atoms' spheres. Carriers count as free where over half of their orbital (or 35%, if that gives a whole number of them) lies on the host's few states nearest the edge, or nearly all on its nearest dozen, and the edge itself holds some. Two filled orbitals that share one such state evenly count as one. The plane waves reach 330 eV, with the PAW files B_GW, P_GW and Se_GW. The undoped host's Fermi surface for that many carriers comes from fine k-meshes of its primitive cell, in the same method, at 0 K, and gives the rigid bands' values. The unfolded band's shift and slope at 4 pairs of k-points then give the values with the dopant, and those with the same carriers in a uniform background in its place. Those points lie away from the array's Bragg planes, on HSE06's surface for the nearest of 0.5, 1, 2 or 3 carriers in the cell. An ordered array also slows an orbital just by mixing in the host's states that it folds nearby, as a random alloy wouldn't. So the slope is divided by that which the same mixture of up to 14 of the nearest would have in the rigid bands. The Fermi level and the edges keep the array's repulsion between those states, except among nearly level ones, whose mean is taken. The optical mass is ne²/ε₀ωp², with ωp unscreened, so a measured plasma edge lies lower by about √ε∞. It has no enhancement by phonons. None of these functionals has the carriers' dynamical screening, which narrows a real doped crystal's gap, and only the hybrid has part of their exchange.", "known_error": "The masses missed our check against measured plasma energies: for 10 pairs of host and dopant, HSE06's median error was 32%, and the meta-GGAs' 19 to 34%. In HSE06, Mo in In₂O₃ got no mass, and counts as a miss. P in Ge was within 1%, Sn in In₂O₃ about 10% too light, C in GaAs 45% too heavy, and Nb in SrTiO₃ 65% too light. Two labs' masses for Al in ZnO themselves differ by a factor of 1.8. The rise of the absorption edge, or of the Fermi level over the valence edge, missed our check: for 10 donors in oxides and GaN, HSE06's was always above the measured one, by a median of 0.24 eV, or 82%, and the meta-GGAs' by 0.23 to 0.29 eV. It had the right order in 39 of the 41 pairs of one lab's samples that differ by over 0.05 eV. The gap's narrowing by carriers missed our check: for Si in β-Ga₂O₃ and Zn in GaAs, HSE06 gave only about 12% of that inferred from measurements, and the meta-GGAs about 5%. In our tests on F in ZnO and Al in Si, a cutoff of 620 eV with finer grids moved the meta-GGAs' change of gap, Fermi level and mass by at most 1%. For Al in 54 atoms of Si, a finer k-mesh moved HSE06's by 3%, 1% and under 1%. The array's shape matters. For 147 dopants in two shapes of cell, scaled to one concentration, r²SCAN's change of gap differed by a median of 0.012 eV (28% of it), and for one in ten by over 0.04 eV, or more than its own size. Between two shapes of cell, for 120 donors and acceptors in r²SCAN, the dopant's effect on the Fermi level differed by a median of 0.006 eV (2% of its depth), and for one in ten by over 0.04 eV (9%). Its effect on the mass differed by under 4% of the mass for nine in ten.", "HSE06, a screened hybrid": {"k_mesh": "3×3×3, through Γ", "spin": "It was run without spin.", "outcome": "Each dopant gives 1 free electron to the host's conduction band, or 2.7×10²¹ cm⁻³.", "undoped_gap_eV": 1.962, "gap_change_eV": -0.072, "conduction_edge": {"shift_eV": -0.208, "weight_kept_percent": 96, "on_the_dopant_percent": 6.3}, "valence_edge": {"shift_eV": -0.137, "weight_kept_percent": 99, "on_the_dopant_percent": 3.0}, "free_electrons": {"with_the_dopant": {"fermi_level_above_the_conduction_edge_eV": 0.467, "fermi_level_above_the_valence_edge_eV": 2.357, "optical_mass_in_electron_masses": 0.432, "unscreened_plasma_energy_eV": 2.92}, "undoped_in_a_uniform_background": {"gap_change_eV": -0.07, "fermi_level_above_the_conduction_edge_eV": 0.486, "optical_mass_in_electron_masses": 0.424, "unscreened_plasma_energy_eV": 2.95}, "undoped_with_rigid_bands": {"fermi_level_above_the_conduction_edge_eV": 0.476, "optical_mass_in_electron_masses": 0.432, "unscreened_plasma_energy_eV": 2.92, "states_at_the_fermi_level_per_eV_cm3": 9.5e+21}}, "band_at_the_fermi_surface": {"slope_over_the_undoped_band's": 1.0, "at_each_pair_of_k_points": [0.96, 1.01, 1.01, 1.01], "with_only_the_seven_nearest_put_down_to_the_array": 0.99, "with_the_array's_own_slowing": 0.96, "weight_kept_percent": 90, "on_the_dopant_percent": 7.0, "mostly_in_its_shell": "s", "on_the_replaced_atom_when_undoped_percent": 3.9}}, "r²SCAN, a meta-GGA": {"k_mesh": "6×6×6, shifted off Γ", "spin": "It was run without spin.", "outcome": "Each dopant gives 1 free electron to the host's conduction band, or 2.7×10²¹ cm⁻³.", "undoped_gap_eV": 1.411, "gap_change_eV": -0.016, "conduction_edge": {"shift_eV": -0.157, "weight_kept_percent": 96, "on_the_dopant_percent": 6.2}, "valence_edge": {"shift_eV": -0.141, "weight_kept_percent": 99, "on_the_dopant_percent": 2.9}, "free_electrons": {"with_the_dopant": {"fermi_level_above_the_conduction_edge_eV": 0.449, "fermi_level_above_the_valence_edge_eV": 1.844, "optical_mass_in_electron_masses": 0.451, "unscreened_plasma_energy_eV": 2.86}, "undoped_in_a_uniform_background": {"gap_change_eV": -0.02, "fermi_level_above_the_conduction_edge_eV": 0.469, "optical_mass_in_electron_masses": 0.441, "unscreened_plasma_energy_eV": 2.89}, "undoped_with_rigid_bands": {"fermi_level_above_the_conduction_edge_eV": 0.468, "optical_mass_in_electron_masses": 0.442, "unscreened_plasma_energy_eV": 2.89, "states_at_the_fermi_level_per_eV_cm3": 9.4e+21}, "rigid_bands'_change_with_spin_orbit_coupling": {"fermi_level's_depth_eV": 0.0, "optical_mass_percent": 0}}, "band_at_the_fermi_surface": {"slope_over_the_undoped_band's": 0.98, "at_each_pair_of_k_points": [0.94, 0.99, 0.99, 0.99], "with_only_the_seven_nearest_put_down_to_the_array": 0.97, "with_the_array's_own_slowing": 0.94, "weight_kept_percent": 91, "on_the_dopant_percent": 6.9, "mostly_in_its_shell": "s", "on_the_replaced_atom_when_undoped_percent": 3.9}}, "TASK, a meta-GGA made for band gaps": {"k_mesh": "6×6×6, shifted off Γ", "spin": "It was run without spin.", "outcome": "Each dopant gives 1 free electron to the host's conduction band, or 2.7×10²¹ cm⁻³.", "undoped_gap_eV": 1.479, "gap_change_eV": -0.01, "conduction_edge": {"shift_eV": -0.163, "weight_kept_percent": 97, "on_the_dopant_percent": 5.8}, "valence_edge": {"shift_eV": -0.153, "weight_kept_percent": 98, "on_the_dopant_percent": 3.1}, "free_electrons": {"with_the_dopant": {"fermi_level_above_the_conduction_edge_eV": 0.477, "fermi_level_above_the_valence_edge_eV": 1.946, "optical_mass_in_electron_masses": 0.424, "unscreened_plasma_energy_eV": 2.95}, "undoped_in_a_uniform_background": {"gap_change_eV": -0.038, "fermi_level_above_the_conduction_edge_eV": 0.5, "optical_mass_in_electron_masses": 0.415, "unscreened_plasma_energy_eV": 2.98}, "undoped_with_rigid_bands": {"fermi_level_above_the_conduction_edge_eV": 0.496, "optical_mass_in_electron_masses": 0.417, "unscreened_plasma_energy_eV": 2.98, "states_at_the_fermi_level_per_eV_cm3": 8.7e+21}}, "band_at_the_fermi_surface": {"slope_over_the_undoped_band's": 0.98, "at_each_pair_of_k_points": [0.94, 0.99, 0.99, 0.99], "with_only_the_seven_nearest_put_down_to_the_array": 0.97, "with_the_array's_own_slowing": 0.95, "weight_kept_percent": 92, "on_the_dopant_percent": 6.5, "mostly_in_its_shell": "s", "on_the_replaced_atom_when_undoped_percent": 3.9}}, "LAK, a meta-GGA made for gaps and bonding": {"k_mesh": "6×6×6, shifted off Γ", "spin": "It was run without spin.", "outcome": "Each dopant gives 1 free electron to the host's conduction band, or 2.7×10²¹ cm⁻³.", "undoped_gap_eV": 1.767, "gap_change_eV": -0.025, "conduction_edge": {"shift_eV": -0.166, "weight_kept_percent": 97, "on_the_dopant_percent": 6.4}, "valence_edge": {"shift_eV": -0.141, "weight_kept_percent": 99, "on_the_dopant_percent": 2.9}, "free_electrons": {"with_the_dopant": {"fermi_level_above_the_conduction_edge_eV": 0.441, "fermi_level_above_the_valence_edge_eV": 2.183, "optical_mass_in_electron_masses": 0.46, "unscreened_plasma_energy_eV": 2.83}, "undoped_in_a_uniform_background": {"gap_change_eV": -0.022, "fermi_level_above_the_conduction_edge_eV": 0.462, "optical_mass_in_electron_masses": 0.45, "unscreened_plasma_energy_eV": 2.86}, "undoped_with_rigid_bands": {"fermi_level_above_the_conduction_edge_eV": 0.46, "optical_mass_in_electron_masses": 0.451, "unscreened_plasma_energy_eV": 2.86, "states_at_the_fermi_level_per_eV_cm3": 9.4e+21}}, "band_at_the_fermi_surface": {"slope_over_the_undoped_band's": 0.98, "at_each_pair_of_k_points": [0.94, 0.99, 0.99, 0.99], "with_only_the_seven_nearest_put_down_to_the_array": 0.97, "with_the_array's_own_slowing": 0.94, "weight_kept_percent": 91, "on_the_dopant_percent": 7.1, "mostly_in_its_shell": "s", "on_the_replaced_atom_when_undoped_percent": 4.0}}, "agreement": "The methods agree on the number of free carriers. At the undoped lattice the gap narrows in HSE06, r²SCAN, TASK and LAK. Against the rigid bands', the optical mass changes by no more than 8% in HSE06, r²SCAN, TASK and LAK."}, "run_times": ["PBEsol relaxation of a doped cell in VASP, 6 runs (64 atoms): 90 to 271 s each on 8 vCPUs (AMD EPYC, Intel Xeon).", "r²SCAN relaxation of a doped cell in VASP (64 atoms): 210 s on 16 vCPUs (AMD EPYC).", "r²SCAN relaxation of a doped cell in VASP (64 atoms): 572 s on 32 vCPUs (AMD EPYC).", "r²SCAN relaxation of a doped cell in VASP (32 atoms): 112 s on 8 vCPUs (Intel Xeon).", "r²SCAN bands of the doped cell in VASP (32 atoms): 139 s on 8 vCPUs (AMD EPYC).", "r²SCAN stress of the doped cell in VASP (32 atoms): 264 s on 8 vCPUs (AMD EPYC).", "r²SCAN stress of the undoped cell in VASP (32 atoms): 216 s on 8 vCPUs (AMD EPYC).", "r²SCAN bands of the undoped cell in VASP (32 atoms): 206 s on 8 vCPUs (Intel Xeon).", "r²SCAN bands of the undoped cell with carriers in a uniform background in VASP (32 atoms): 232 s on 8 vCPUs (Intel Xeon).", "TASK bands of the doped cell in VASP (32 atoms): 217 s on 8 vCPUs (AMD EPYC).", "TASK bands of the undoped cell in VASP (32 atoms): 179 s on 8 vCPUs (AMD EPYC).", "TASK bands of the undoped cell with carriers in a uniform background in VASP (32 atoms): 239 s on 8 vCPUs (AMD EPYC).", "LAK bands of the doped cell in VASP (32 atoms): 243 s on 8 vCPUs (AMD EPYC).", "LAK bands of the undoped cell in VASP (32 atoms): 235 s on 8 vCPUs (Intel Xeon).", "LAK bands of the undoped cell with carriers in a uniform background in VASP (32 atoms): 226 s on 8 vCPUs (AMD EPYC).", "HSE06 bands of the doped cell in VASP (32 atoms): 699 s on 32 vCPUs (Intel Xeon).", "HSE06 bands of the undoped cell in VASP (32 atoms): 637 s on 32 vCPUs (AMD EPYC).", "HSE06 bands of the undoped cell with carriers in a uniform background in VASP (32 atoms): 627 s on 32 vCPUs (AMD EPYC)."]}